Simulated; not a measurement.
{"title": "The residual resistivity of TiSi2 (C54) with Ag on sites of Ti, 11.9 for each 100 of all its sites, which is 36% of its Ti sites", "composition, at.%": {"Ti": 21.4, "Si": 66.7, "Ag": 11.9}, "the perfect crystal": "TiSi2 (C54), Fddd (70)", "series": ["The residual resistivity of TiSi2 (C54) with Ag on sites of Ti", "The residual resistivity of TiSi2 (C54) with defects, about 12 for each 100 of all the crystal's sites", "The residual resistivity of silicides with Ag on sites of the other element, about 12 for each 100 of all the crystal's sites"], "method": "The Kubo–Greenwood formula, summed by our own script on the levels and velocities of plane-wave PAW DFT in VASP 6.6.1, in r²SCAN, PBEsol and LDA, all on structures that PBEsol relaxed at 400 eV on 2×2×2 k-points. Each method has one self-consistent run on each cell, on 8 other inequivalent k-points, at 400 eV, with a Gaussian smearing of 0.1 eV and the PBE PAW datasets Si, Ti_pv and Ag. The runs have no spin, and no moments were tried. A periodic cell conducts perfectly by itself, so each one's conductivity, as a mean over directions, was summed with an added scattering rate η of 0.1 to 0.5 eV (a Lorentzian's half width), and fitted to 1/(ρ + aη) + cη. The result is the cells' mean ρ, and the extrapolation is our own. The atoms are at rest, so it leaves out phonons, as well as grain boundaries, surfaces, spin–orbit coupling and localisation beyond the cell.", "structures found by": "Three supercells of different shapes each had 70 Ti and 140 Si sites. In each, 25 random Ti atoms were replaced by Ag. Each cell was shaken and relaxed on the learned potential PET-MAD, and PBEsol then relaxed its atoms and its cell. The disorder is frozen in, and wasn't annealed. We didn't calculate whether the crystal would hold so much, or would hold it in this form, so a real film may instead have other defects, clusters or a second phase.", "our tests": "We compared about 680 of our results with about 3 defects for each 100 sites, in PBEsol, with the dilute limit by another method and program, which they needn't match exactly. In hosts with ample carriers, about 530 defects with no spin gave a median of 0.99 times that limit, with four fifths between 0.78 and 1.22 times, and all between 0.3 and 2.5. Another 70 weak scatterers, whose limit is under 5 µΩ·cm, gave 0.8 to 2.3 times, and 34 that were run with spin 0.2 to 1.9. In semimetals and other hosts with few carriers, 46 gave 0.1 to 3.3 times. That leaves out the cases that we call unresolved and ten whose guests lay in another place, and no larger amount was compared. The functionals share these errors, so their spread is no bound on them.", "lab check": "This method narrowly passed its lab check on crystals. r²SCAN (or PBEsol, for three with moments) was off by a factor of 1.32 on average, where our limit for passing is 1.35, against the measured residual resistivities of 21 crystals with 2 to 26% of vacancies or solutes. It gave 0.6 to 1.3 times the measured value, but 3.5 times for one nitride whose perfect crystal is unstable. It put in the right order all ten pairs that differ only in amount, and whose measured values differ by over 20%. None had interstitials or exchanged atoms, and none was of NiAl, TiN, Ru, Mo, Rh or Ir.", "results": {"r²SCAN": {"the residual resistivity, in µΩ·cm": 169, "the same from each cell alone, µΩ·cm": [174, 164, 168], "the same from η of 0.2 to 0.6 eV, µΩ·cm": 167, "the same for the perfect crystal, which should give zero, µΩ·cm": 1.1, "states at the Fermi level, per eV and atom": 0.35, "the perfect crystal's states there": 0.36}, "PBEsol": {"the residual resistivity, in µΩ·cm": 165, "the same from each cell alone, µΩ·cm": [170, 161, 165], "the same from η of 0.2 to 0.6 eV, µΩ·cm": 163, "the same for the perfect crystal, which should give zero, µΩ·cm": 1.4, "states at the Fermi level, per eV and atom": 0.38, "the perfect crystal's states there": 0.39}, "LDA": {"the residual resistivity, in µΩ·cm": 166, "the same from each cell alone, µΩ·cm": [170, 161, 166], "the same from η of 0.2 to 0.6 eV, µΩ·cm": 164, "the same for the perfect crystal, which should give zero, µΩ·cm": 1.4, "states at the Fermi level, per eV and atom": 0.38, "the perfect crystal's states there": 0.4}}, "the methods' range, as % of their mean": 2, "the resistivity over the number of defects for each 100 of all the sites, µΩ·cm": {"r²SCAN": 14, "PBEsol": 14, "LDA": 14}, "each element's rough share of the states at the Fermi level within the atoms' spheres, in r²SCAN, %": {"Ti": 59, "Si": 30, "Ag": 11}, "the relaxed cells, in PBEsol": {"density, g/cm³": 4.79, "the perfect crystal's density, g/cm³": 4.18, "swelling over the perfect crystal with as many sites, % by volume (unsure by 0.5 points or more)": 5.1, "the largest principal strain of any cell against the perfect crystal, at equal volumes, % (unsure by up to 2 points)": 1.8, "rms move of the atoms from their sites, Å": 0.22, "shortest and typical distance from an atom of the first element to the nearest of the second, Å": {"Ag–Ag": [2.87, 3.29], "Ag–Ti": [2.89, 3.09], "Ag–Si": [2.41, 2.55], "Ti–Ti": [3.11, 3.22], "Ti–Si": [2.46, 2.54], "Si–Si": [2.35, 2.48]}}, "the first cell": {"vectors, Å": [[-4.735, -12.472, 4.259], [4.765, 4.271, 13.143], [-11.917, 8.404, 4.428]], "atoms, Å": [["Si", -10.87, 9.03, 6.76], ["Si", -3.5, -9.27, 6.5], ["Si", -14.41, -2.38, 12.92], ["Si", -2.36, -5.37, 8.72], ["Si", -3.47, -3.38, 6.57], ["Si", -3.48, -0.54, 6.5], ["Si", -2.37, -2.7, 8.68], ["Si", -2.25, 2.72, 8.78], ["Si", -1.23, 0.84, 6.6], ["Si", -1.18, 3.38, 6.55], ["Si", -0.02, 1.2, 8.84], ["Si", -4.65, -5.11, 13.14], ["Si", -3.5, -7.33, 10.88], ["Si", -3.46, -4.72, 10.88], ["Si", -2.29, -6.81, 13.07], ["Si", -2.41, -1.3, 13.09], ["Si", -1.23, -3.38, 10.82], ["Si", -1.26, -0.59, 10.88], ["Si", 0.02, -2.85, 13.08], ["Si", 0.01, 3.0, 13.19], ["Si", 1.24, 0.97, 10.91], ["Si", 1.24, 3.45, 11.04], ["Si", 2.38, 1.6, 13.17], ["Si", -2.49, -5.56, 17.44], ["Si", -1.19, -7.53, 15.22], ["Si", -1.16, -4.83, 15.2], ["Si", -4.82, -11.16, 4.21], ["Si", -4.84, -5.32, 4.3], ["Si", 1.16, -3.42, 15.42], ["Si", 1.24, -0.72, 15.36], ["Si", -14.14, 1.47, 8.65], ["Si", -2.52, -1.43, 4.39], ["Si", -1.2, -3.48, 2.2], ["Si", -1.2, -0.85, 2.14], ["Si", -11.9, 5.45, 8.74], ["Si", -4.92, -9.17, 8.53], ["Si", -5.88, 1.04, 6.62], ["Si", -5.91, 3.55, 6.43], ["Si", -4.74, 1.21, 8.76], ["Si", -9.31, -5.19, 13.16], ["Si", -4.0, 5.0, 6.78], ["Si", -8.23, -4.46, 10.92], ["Si", -7.33, -6.71, 12.91], ["Si", -6.97, -1.26, 13.08], ["Si", -5.89, -3.07, 10.92], ["Si", -5.9, -0.56, 10.93], ["Si", -4.71, -2.63, 13.09], ["Si", -4.73, 2.94, 13.19], ["Si", -3.5, 0.83, 10.93], ["Si", -3.43, 3.39, 11.12], ["Si", -2.45, 1.5, 13.12], ["Si", -2.49, 7.06, 13.11], ["Si", -1.21, 5.04, 10.98], ["Si", -5.94, -4.92, 15.18], ["Si", 0.04, 5.43, 13.08], ["Si", -4.74, -1.25, 17.45], ["Si", -3.5, -3.3, 15.19], ["Si", -3.46, -0.61, 15.26], ["Si", -2.39, -2.35, 17.38], ["Si", -7.19, -1.0, 4.3], ["Si", -1.21, 0.71, 15.42], ["Si", -1.16, 3.23, 15.34], ["Si", -4.69, -2.8, 4.38], ["Si", -4.83, 2.83, 4.26], ["Si", -3.49, 0.59, 2.23], ["Si", -8.21, -8.9, 6.61], ["Si", -2.54, 1.55, 4.3], ["Si", -7.2, -5.15, 8.64], ["Si", -6.12, -7.72, 6.72], ["Si", -5.79, -5.31, 6.6], ["Si", -4.61, -6.71, 8.55], ["Si", -4.72, -1.27, 8.77], ["Si", -8.44, 4.99, 6.43], ["Si", -8.49, 7.56, 6.58], ["Si", -6.94, 5.03, 8.37], ["Si", -12.0, -1.08, 13.02], ["Si", -10.53, -2.98, 10.92], ["Si", -10.63, -0.49, 10.93], ["Si", -9.31, -2.63, 13.13], ["Si", -9.47, 3.22, 13.11], ["Si", -8.28, 0.87, 10.87], ["Si", -8.27, 3.37, 10.99], ["Si", -7.03, 1.59, 13.15], ["Si", -7.24, 7.05, 13.01], ["Si", -5.74, 4.89, 10.98], ["Si", -5.89, 7.73, 10.94], ["Si", -4.68, 5.53, 13.06], ["Si", -9.65, -1.32, 17.41], ["Si", -8.26, -3.32, 15.28], ["Si", -8.32, -0.61, 15.27], ["Si", -7.2, -2.69, 17.42], ["Si", -7.06, 3.06, 17.46], ["Si", -5.9, 0.85, 15.23], ["Si", -5.92, 3.4, 15.32], ["Si", -4.77, 1.7, 17.5], ["Si", -9.49, 2.81, 4.43], ["Si", -3.53, 4.75, 15.31], ["Si", -3.54, 7.93, 15.27], ["Si", -7.15, 1.51, 4.35], ["Si", -11.83, -5.56, 8.74], ["Si", -10.7, -7.32, 6.5], ["Si", -10.72, -4.81, 6.6], ["Si", -9.71, -6.78, 8.79], ["Si", -9.57, -1.22, 8.71], ["Si", -8.5, -3.38, 6.65], ["Si", -8.44, -0.75, 6.54], ["Si", -7.12, -2.7, 8.8], ["Si", -7.24, 2.67, 8.88], ["Si", -12.88, 0.75, 11.0], ["Si", -1.01, -4.73, 6.46], ["Si", -11.99, 1.66, 13.09], ["Si", -0.08, -1.19, 8.58], ["Si", -10.71, 4.97, 10.86], ["Si", -10.56, 7.47, 11.0], ["Si", -9.39, 5.77, 12.92], ["Si", 2.54, 2.8, 8.81], ["Si", -8.3, 9.25, 11.11], ["Si", -13.01, -0.51, 15.24], ["Si", -7.16, 9.73, 13.2], ["Si", -0.03, -5.48, 13.06], ["Si", -10.74, 0.86, 15.31], ["Si", -10.71, 3.38, 15.2], ["Si", -9.62, 1.34, 17.44], ["Si", -9.76, 6.89, 17.54], ["Si", -8.19, 5.09, 15.33], ["Si", -8.68, 7.59, 15.45], ["Si", -7.12, 5.7, 17.5], ["Si", -7.26, 11.41, 17.55], ["Si", -5.92, 9.3, 15.28], ["Si", -10.74, -0.64, 19.54], ["Si", -9.51, 5.44, 4.33], ["Si", -14.47, -0.96, 8.64], ["Si", -8.35, 0.92, 19.65], ["Si", -13.05, -0.83, 6.59], ["Si", -11.74, -2.76, 8.63], ["Si", -11.86, 2.87, 8.74], ["Si", -10.88, 0.69, 6.51], ["Si", -10.78, 3.55, 6.55], ["Si", -9.59, 1.39, 8.83], ["Si", -9.62, 6.99, 8.79], ["Ti", -1.16, -6.14, 10.87], ["Ti", -2.43, -8.19, 8.68], ["Ti", -1.13, 2.15, 10.97], ["Ti", -2.39, 0.05, 8.71], ["Ti", -3.54, -6.12, 15.22], ["Ti", -1.11, -2.04, 15.22], ["Ti", -2.29, -4.03, 13.04], ["Ti", -3.54, -2.14, 2.21], ["Ti", -5.93, -10.35, 6.41], ["Ti", 2.38, 4.26, 13.17], ["Ti", -1.16, -2.03, 6.49], ["Ti", -2.4, -4.17, 4.36], ["Ti", -3.51, 6.34, 10.97], ["Ti", -5.91, -1.89, 15.3], ["Ti", -7.05, -3.96, 13.1], ["Ti", -3.52, 2.11, 15.36], ["Ti", -4.71, 0.13, 13.11], ["Ti", -2.34, 4.24, 13.18], ["Ti", -8.33, -6.17, 6.51], ["Ti", -3.55, 2.2, 6.58], ["Ti", -4.81, 0.03, 4.39], ["Ti", -3.5, -1.96, 10.89], ["Ti", -4.79, -4.06, 8.69], ["Ti", -10.74, -1.97, 15.19], ["Ti", -8.31, 2.23, 15.32], ["Ti", -7.09, 4.32, 13.15], ["Ti", -8.33, -1.89, 19.58], ["Ti", -4.77, 8.39, 13.13], ["Ti", -10.71, -2.04, 6.49], ["Ti", -4.77, 4.4, 17.48], ["Ti", -7.19, 4.19, 4.26], ["Ti", -8.25, -1.84, 10.91], ["Ti", -9.54, -4.04, 8.8], ["Ti", -5.9, 2.13, 10.99], ["Ti", -7.14, 0.05, 8.7], ["Ti", -11.9, 4.31, 13.08], ["Ti", -8.34, 10.52, 15.4], ["Ti", -9.54, 8.46, 13.19], ["Ti", -10.68, 2.21, 19.66], ["Ti", -11.92, 0.14, 17.46], ["Ti", -13.07, 2.17, 6.5], ["Ti", -10.72, 6.34, 6.54], ["Ti", -10.67, 2.25, 10.98], ["Ti", -11.92, 0.1, 8.71], ["Ti", -9.48, 4.19, 8.71], ["Ag", 0.07, 4.21, 8.82], ["Ag", -0.02, 0.2, 13.14], ["Ag", -3.21, -6.23, 6.38], ["Ag", -5.09, -8.24, 4.41], ["Ag", 1.25, 2.13, 6.66], ["Ag", -0.22, -0.06, 4.47], ["Ag", -4.59, 3.84, 9.0], ["Ag", -1.24, 6.16, 15.18], ["Ag", -4.77, -4.07, 17.42], ["Ag", -5.95, -1.9, 6.54], ["Ag", -7.2, -3.79, 4.62], ["Ag", -5.84, -5.86, 10.92], ["Ag", -7.26, -7.74, 9.13], ["Ag", -12.15, -3.77, 13.01], ["Ag", -9.42, 0.33, 13.16], ["Ag", -5.73, 6.39, 15.18], ["Ag", -7.14, 0.2, 17.45], ["Ag", -8.45, 1.94, 6.65], ["Ag", -10.76, -5.53, 11.22], ["Ag", 1.02, -2.16, 10.57], ["Ag", -9.52, 4.08, 17.53], ["Ag", -7.26, 8.57, 17.4], ["Ag", -13.11, -2.18, 10.52], ["Ag", -14.36, -4.15, 8.6], ["Ag", -7.93, 6.01, 10.5]]}, "run_times": ["relaxations with the learned potential PET-MAD, and not DFT, 4 runs (210 atoms): 32 to 209 s each on 4 vCPUs (AMD EPYC, Intel Xeon).", "PBEsol relaxation, in VASP, 8 runs (210 atoms): 601 to 5,418 s each on 32 vCPUs (AMD EPYC, Intel Xeon).", "r²SCAN single point with optical matrix elements, in VASP, 6 runs (210 atoms): 2,737 to 4,031 s each on 32 vCPUs (AMD EPYC, Intel Xeon).", "PBEsol single point with optical matrix elements, in VASP, 6 runs (210 atoms): 1,251 to 3,612 s each on 32 vCPUs (AMD EPYC, Intel Xeon).", "LDA single point with optical matrix elements, in VASP, 6 runs (210 atoms): 875 to 3,241 s each on 32 vCPUs (AMD EPYC, Intel Xeon)."]}